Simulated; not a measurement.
{"material": "amorphous SiO₂/largely crystalline HfO₂ with an oxide layer of 75% Y and 25% Rb", "family": "dipole layers between amorphous silica and largely crystalline hafnia", "design": {"dopant": "Y", "codopant": "Rb", "share": 25}, "added_cations_1e14_per_cm2": {"Rb": 1.81, "Y": 5.44}, "method": "Learned potentials made this structure. NEP89 quenched the two films, and PET-MAD relaxed them, and then, with every mass set to 25 u, melted the middle of the stack at 5000 K, held it at 3200 K for 4.5 ps, cooled it to 1400 K in 9 ps and then to 100 K, and relaxed it. r²SCAN at 500 eV (PAW, Γ point, dipole correction) then relaxed it for up to 12 steps, towards 0.12 eV/Å. Atoms tagged 0 stayed where the potentials put them, and those tagged 2 moved as one body. The undoped stacks' and crystalline oxides' values were calculated beforehand in the DFT code, with the same PAW files. A threshold shift is the vacuum step of a blank, which is the same stack with a layer of HfO₂, less this stack's.", "check_against_measurements": "This method missed its check: for six elements, differences between mean shifts were 0.32 V off, where 0.25 was allowed and predicting no change gives 0.44. That supports a large change's direction, and not its size. The other quantities are unchecked. No measured shift was compared for Rb. Measured with Y alone, in other stacks: −0.14 V for 0.1 nm of its oxide, and −0.22 V for 0.7 nm (Zheng et al., IEEE Transactions on Electron Devices, 2022).", "limits": "There is no silicon channel, gate metal or fixed charge, and the layer was put at the interface by hand. The potentials have no explicit long-range electrostatics. PET-MAD's energies favour large dipoles more than r²SCAN's do, so it probably exaggerates differences between layers. The slab's free faces can set its gap. The melt's height is fixed by an assumed volume for each oxide, which the added thickness mostly repeats.", "note": "This is one small glass. Its step scatters from glass to glass by 0.6 to 1.2 V, depending on the layer, so only the mean of many is a prediction. A state's shares are as the DFT code divides it among the atoms, and another division would give other shares.", "zero_of_the_shifts": "The blank only adds HfO₂ to HfO₂, which should shift nothing, yet its vacuum step lies 0.26 ± 0.05 V from that of the stack with no layer, for an unknown cause. So the zero of these shifts is unsure by about that much, and those from the blank were mostly more negative than the measured ones.", "threshold_shift_of_all_cells_V": {"mean": -1.014, "standard_error": 0.09, "cells": 125, "mean_from_the_stack_with_no_layer": -0.749}, "r2SCAN": {"vacuum_step_hafnia_less_silica_eV": 0.714, "slab_gap_eV": 3.324, "highest_filled_state_shares": {"O": 0.95, "Si": 0.0, "Hf": 0.04, "Rb": 0.0, "Y": 0.0}, "lowest_empty_state_shares": {"O": 0.68, "Si": 0.25, "Hf": 0.01, "Rb": 0.02, "Y": 0.04}, "threshold_shift_V": -2.083, "largest_force_left_eV_per_angstrom": 0.443, "dopants": {"Rb": {"effective_coordination_number": 5.04, "oxygen_bond_angstrom": 2.918, "share_of_its_oxygens_on_Si": 0.5, "share_of_its_oxygens_on_Hf": 0.5}, "Y": {"effective_coordination_number": 4.99, "oxygen_bond_angstrom": 2.261, "share_of_its_oxygens_on_Si": 0.54, "share_of_its_oxygens_on_Hf": 0.5}}, "Si_O_Si_bridges": 42, "oxygens_on_one_Si": 12, "O_O_bonds": 0}, "structure_from_the_learned_potentials": {"cell_angstrom": [10.5, 10.5, 29.0], "elements": "O O Si O O O O Si Si O O Si O O O Si O O Si Si Si O O Si O O O Si O O Si Si O O O O O Si Si O O O Si Si O O Si O O Si O O O O O O O O O Si O Si Si O O O O Si Si O O Si Hf O O O Hf Hf O O O Hf O Hf O Hf Hf O O Hf Hf O O O O Hf O O O O Hf Hf O Hf Hf O O O O O O O O O Hf Hf Hf Hf O O O O O Hf O O Hf O O O O Hf O O O Hf Hf O O O Hf O O O O O Rb O O Y Y O Y Y Y O Y Rb O O O O", "tags": "100010111010110001101101111100110011101101010001000101011110010100001000112212121111212222222122211212122112112211121222122111111112122211221221111111111111111111", "positions_angstrom": [[0.33, 3.348, 11.117], [0.514, 7.755, 7.891], [7.578, 5.099, 5.93], [5.448, 2.96, 7.284], [7.433, 1.686, 16.492], [6.96, 9.418, 5.712], [3.195, 9.821, 13.274], [8.176, 2.231, 15.169], [2.706, 0.512, 9.327], [1.35, 4.02, 5.345], [9.627, 1.502, 15.032], [0.034, 3.964, 6.33], [1.401, 1.431, 9.659], [3.983, 2.325, 13.861], [3.249, 5.728, 5.575], [6.077, 6.374, 8.183], [7.47, 6.648, 5.356], [10.174, 5.745, 9.903], [1.33, 2.058, 11.163], [3.808, 7.034, 6.34], [6.134, 3.167, 10.523], [6.946, 4.242, 11.413], [5.039, 7.69, 5.511], [7.386, 9.289, 11.134], [1.668, 5.81, 11.681], [7.872, 0.172, 10.515], [7.248, 2.405, 9.571], [5.336, 7.49, 10.803], [6.71, 7.757, 7.616], [0.316, 5.029, 7.521], [7.836, 0.954, 9.105], [4.017, 3.084, 12.427], [4.504, 6.445, 7.714], [2.979, 3.756, 7.416], [8.167, 3.878, 15.128], [3.271, 10.436, 10.727], [9.763, 5.305, 12.476], [4.164, 3.02, 8.241], [0.285, 4.979, 11.311], [1.172, 0.693, 12.111], [4.05, 3.232, 5.093], [1.998, 6.491, 9.274], [5.555, 2.891, 5.677], [2.31, 9.938, 11.961], [9.461, 0.794, 8.524], [3.743, 1.508, 8.649], [9.966, 0.881, 6.994], [5.3, 2.238, 11.647], [0.534, 10.145, 6.681], [2.902, 4.169, 5.825], [2.411, 9.718, 8.421], [6.127, 6.42, 9.814], [6.595, 4.036, 5.165], [5.824, 7.142, 12.318], [0.008, 2.388, 6.717], [8.395, 8.099, 10.935], [5.897, 8.961, 10.47], [3.784, 7.294, 10.82], [1.63, 8.488, 11.41], [0.559, 6.25, 8.532], [9.084, 4.483, 5.764], [6.538, 8.019, 13.588], [1.488, 8.949, 7.335], [4.878, 3.713, 9.562], [8.576, 0.774, 6.184], [6.12, 1.372, 5.502], [6.996, 5.216, 7.465], [7.029, 0.372, 6.438], [2.208, 7.073, 10.784], [2.605, 8.134, 6.449], [6.599, 0.377, 8.063], [6.583, 7.89, 5.992], [4.2, 2.769, 16.248], [0.524, 7.08, 18.132], [6.544, 5.456, 23.899], [1.625, 0.208, 22.093], [4.45, 3.604, 19.718], [2.736, 8.955, 22.375], [7.015, 1.95, 13.973], [9.402, 3.706, 21.895], [5.574, 1.882, 19.999], [9.697, 0.244, 19.768], [5.57, 8.908, 20.184], [1.744, 2.061, 18.502], [4.102, 1.958, 23.864], [1.738, 8.9, 18.392], [0.15, 0.204, 23.48], [4.155, 0.208, 21.899], [9.351, 1.957, 23.855], [2.739, 1.957, 22.384], [7.986, 5.455, 22.372], [9.349, 5.46, 23.851], [6.546, 8.951, 23.9], [0.258, 8.99, 19.809], [1.293, 1.956, 23.907], [5.401, 0.202, 23.484], [4.153, 3.705, 21.9], [4.735, 0.853, 15.76], [5.604, 7.624, 17.949], [6.872, 3.703, 22.092], [4.387, 7.221, 19.724], [5.399, 7.202, 23.478], [8.261, 5.489, 20.16], [5.4, 3.704, 23.485], [7.988, 1.954, 22.377], [0.556, 3.798, 18.235], [0.282, 5.472, 20.115], [1.622, 3.706, 22.094], [5.452, 5.406, 19.654], [4.951, 4.38, 15.456], [9.4, 7.204, 21.888], [6.872, 0.204, 22.09], [3.004, 5.458, 20.256], [5.491, 3.157, 17.87], [4.447, 0.165, 19.831], [0.147, 3.705, 23.483], [9.572, 3.718, 19.764], [2.736, 5.457, 22.378], [1.292, 5.458, 23.901], [9.404, 0.209, 21.893], [0.291, 1.965, 19.952], [4.15, 7.203, 21.894], [6.545, 1.952, 23.904], [7.03, 8.924, 18.74], [8.298, 8.868, 20.314], [3.008, 2.0, 20.167], [9.61, 7.176, 19.734], [2.993, 8.904, 20.18], [5.754, 10.471, 18.165], [8.29, 1.931, 20.217], [3.095, 3.796, 18.171], [0.147, 7.205, 23.475], [8.181, 3.63, 18.306], [1.619, 7.206, 22.083], [4.102, 8.953, 23.85], [7.986, 8.954, 22.37], [7.077, 1.836, 18.41], [3.009, 7.176, 18.231], [6.87, 7.205, 22.082], [1.294, 8.952, 23.9], [1.707, 5.472, 18.709], [9.351, 8.956, 23.845], [4.101, 5.458, 23.855], [2.122, 9.184, 16.355], [0.558, 0.357, 17.94], [3.136, 0.128, 18.299], [3.331, 6.561, 14.141], [8.25, 7.3, 18.185], [2.711, 2.787, 11.543], [8.041, 6.126, 11.592], [4.389, 9.431, 16.602], [7.012, 9.425, 12.77], [6.982, 5.452, 18.183], [0.932, 0.556, 15.721], [5.288, 0.528, 13.677], [4.458, 4.582, 12.618], [6.385, 4.13, 13.855], [9.792, 5.99, 15.398], [7.615, 6.866, 13.887], [8.283, 0.054, 18.388], [5.543, 8.644, 14.692], [2.208, 2.116, 16.418]]}, "structure_after_r2SCAN": {"cell_angstrom": [10.5, 10.5, 29.0], "elements": "O O Si O O O O Si Si O O Si O O O Si O O Si Si Si O O Si O O O Si O O Si Si O O O O O Si Si O O O Si Si O O Si O O Si O O O O O O O O O Si O Si Si O O O O Si Si O O Si Hf O O O Hf Hf O O O Hf O Hf O Hf Hf O O Hf Hf O O O O Hf O O O O Hf Hf O Hf Hf O O O O O O O O O Hf Hf Hf Hf O O O O O Hf O O Hf O O O O Hf O O O Hf Hf O O O Hf O O O O O Rb O O Y Y O Y Y Y O Y Rb O O O O", "tags": "100010111010110001101101111100110011101101010001000101011110010100001000112212121111212222222122211212122112112211121222122111111112122211221221111111111111111111", "positions_angstrom": [[0.322, 3.314, 10.987], [0.514, 7.755, 7.891], [7.578, 5.099, 5.93], [5.448, 2.96, 7.284], [7.579, 0.754, 16.123], [6.96, 9.418, 5.712], [2.544, 9.737, 13.355], [8.331, 1.613, 14.984], [2.71, 0.504, 9.339], [1.35, 4.02, 5.345], [9.799, 0.983, 14.696], [0.034, 3.964, 6.33], [1.441, 1.491, 9.557], [4.206, 2.022, 13.842], [3.249, 5.728, 5.575], [6.077, 6.374, 8.183], [7.47, 6.648, 5.356], [10.187, 5.729, 9.89], [1.234, 1.983, 11.094], [3.808, 7.034, 6.34], [6.105, 3.08, 10.503], [6.926, 4.105, 11.432], [5.039, 7.69, 5.511], [7.418, 9.12, 11.014], [1.699, 5.703, 11.632], [7.867, 0.044, 10.459], [7.253, 2.349, 9.574], [5.318, 7.362, 10.802], [6.71, 7.757, 7.616], [0.316, 5.029, 7.521], [7.843, 0.906, 9.104], [4.01, 2.848, 12.45], [4.504, 6.445, 7.714], [2.979, 3.756, 7.416], [8.158, 3.282, 15.192], [3.128, 10.389, 10.793], [9.781, 5.17, 12.437], [4.164, 3.02, 8.241], [0.307, 4.917, 11.266], [0.838, 0.574, 11.837], [4.05, 3.232, 5.093], [2.022, 6.433, 9.231], [5.555, 2.891, 5.677], [1.984, 9.855, 11.884], [9.461, 0.794, 8.524], [3.743, 1.508, 8.649], [9.966, 0.881, 6.994], [5.258, 2.1, 11.551], [0.534, 10.145, 6.681], [2.902, 4.169, 5.825], [2.411, 9.718, 8.421], [6.085, 6.313, 9.787], [6.595, 4.036, 5.165], [5.916, 6.91, 12.223], [0.008, 2.388, 6.717], [8.355, 7.907, 10.673], [5.853, 8.853, 10.486], [3.761, 7.259, 10.881], [1.482, 8.384, 11.24], [0.559, 6.25, 8.532], [9.084, 4.483, 5.764], [6.655, 7.767, 13.453], [1.488, 8.949, 7.335], [4.871, 3.694, 9.565], [8.576, 0.774, 6.184], [6.12, 1.372, 5.502], [6.996, 5.216, 7.465], [7.029, 0.372, 6.438], [2.196, 6.992, 10.758], [2.605, 8.134, 6.449], [6.599, 0.377, 8.063], [6.583, 7.89, 5.992], [4.211, 2.123, 16.088], [0.508, 6.022, 17.769], [6.64, 4.39, 23.526], [1.721, -0.858, 21.72], [4.555, 2.648, 19.406], [2.832, 7.889, 22.002], [7.18, 1.505, 13.712], [9.498, 2.64, 21.521], [5.676, 0.895, 19.692], [9.777, -0.826, 19.384], [5.654, 7.866, 19.789], [1.796, 0.995, 18.196], [4.198, 0.892, 23.49], [1.778, 7.846, 18.052], [0.246, -0.861, 23.107], [4.251, -0.857, 21.526], [9.447, 0.892, 23.481], [2.835, 0.892, 22.011], [8.082, 4.389, 21.998], [9.445, 4.395, 23.477], [6.642, 7.885, 23.526], [0.308, 7.919, 19.438], [1.389, 0.89, 23.534], [5.497, -0.864, 23.111], [4.249, 2.639, 21.527], [4.828, 0.283, 15.576], [5.435, 6.921, 17.412], [6.968, 2.637, 21.719], [4.448, 6.212, 19.293], [5.495, 6.137, 23.104], [8.369, 4.409, 19.842], [5.496, 2.638, 23.112], [8.084, 0.889, 22.004], [0.639, 2.748, 17.92], [0.361, 4.441, 19.801], [1.718, 2.64, 21.72], [5.536, 4.448, 19.049], [5.321, 3.832, 15.621], [9.496, 6.139, 21.515], [6.968, -0.862, 21.716], [3.126, 4.382, 19.895], [5.605, 2.132, 17.576], [4.557, -0.815, 19.505], [0.243, 2.64, 23.109], [9.635, 2.691, 19.419], [2.832, 4.392, 22.004], [1.388, 4.392, 23.528], [9.5, -0.856, 21.519], [0.369, 0.898, 19.628], [4.246, 6.137, 21.52], [6.641, 0.886, 23.53], [7.065, 7.876, 18.313], [8.344, 7.784, 19.903], [3.115, 1.011, 19.801], [9.564, 6.071, 19.355], [3.065, 7.846, 19.776], [5.849, 9.564, 17.844], [8.376, 0.844, 19.836], [3.204, 2.833, 17.798], [0.243, 6.139, 23.101], [8.24, 2.581, 17.979], [1.715, 6.14, 21.709], [4.198, 7.888, 23.476], [8.082, 7.888, 21.996], [7.18, 0.774, 18.092], [2.99, 6.076, 17.861], [6.966, 6.139, 21.709], [1.39, 7.886, 23.526], [1.738, 4.435, 18.399], [9.447, 7.89, 23.472], [4.197, 4.392, 23.482], [2.201, 8.225, 16.022], [0.635, -0.672, 17.605], [3.187, -0.841, 18.012], [3.402, 5.857, 14.773], [8.143, 6.173, 17.771], [2.596, 2.56, 11.753], [8.067, 5.971, 11.525], [4.403, 8.761, 16.333], [7.167, 9.173, 12.666], [6.92, 4.199, 17.378], [1.038, -0.305, 15.29], [5.474, 0.173, 13.594], [4.447, 4.331, 12.739], [6.469, 3.595, 13.788], [9.839, 5.577, 15.271], [7.788, 6.7, 13.757], [8.355, -1.022, 17.982], [5.545, 8.366, 14.413], [2.288, 1.171, 16.113]]}, "run_times": ["melt and quench of 2 cells with the learned potential PET-MAD, 64 runs (162 atoms): 2,376 to 4,956 s each on 4 vCPUs (AMD EPYC, Intel Xeon).", "r²SCAN relaxation, 126 runs (162 atoms): 130 to 880 s each on 16 vCPUs (AMD EPYC, Intel Xeon).", "HSE06 single point, 4 runs (162 atoms): 788 to 1,684 s each on 16 vCPUs (Intel Xeon)."]}